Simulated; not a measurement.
{"formula": "C13H8Cl2N6O2", "space_group": "P-1", "property": "band gap", "method": {"name": "HSE06, without phonons or spin–orbit coupling, but for the values that name the coupling", "program": "dft", "known_error": ""}, "notes": ["Coordinates of k are in the reciprocal axes of the conventional cell."], "structure": {"cell": {"a": 6.268, "b": 7.369, "c": 14.882, "alpha": 95.07, "beta": 97.23, "gamma": 90.49}, "sites": [["C", "2i", 0.0477, 0.1407, 0.4122], ["C", "2i", 0.0233, 0.2525, 0.9462], ["C", "2i", 0.0791, 0.7572, 0.8757], ["C", "2i", 0.096, 0.6608, 0.4386], ["C", "2i", 0.1175, 0.2881, 0.5634], ["C", "2i", 0.1159, 0.3238, 0.1066], ["C", "2i", 0.1734, 0.8219, 0.039], ["C", "2i", 0.164, 0.8032, 0.5911], ["C", "2i", 0.1897, 0.1875, 0.4902], ["C", "2i", 0.1665, 0.3262, 0.018], ["C", "2i", 0.2225, 0.8267, 0.9514], ["C", "2i", 0.237, 0.7054, 0.5171], ["C", "2i", 0.2962, 0.8438, 0.7593], ["H", "2i", 0.0041, 0.71, 0.7403], ["H", "2i", 0.1016, 0.0584, 0.3556], ["H", "2i", 0.1509, 0.5851, 0.3804], ["H", "2i", 0.2869, 0.8771, 0.096], ["H", "2i", 0.317, 0.3883, 0.0073], ["H", "2i", 0.3537, 0.1418, 0.4942], ["H", "2i", 0.3736, 0.8861, 0.9396], ["H", "2i", 0.4023, 0.6621, 0.5218], ["O", "2i", 0.2418, 0.4045, 0.258], ["O", "2i", 0.4256, 0.4927, 0.1559], ["N", "2i", 0.1234, 0.7657, 0.788], ["N", "2i", 0.2703, 0.4122, 0.1772], ["N", "2i", 0.3113, 0.8543, 0.6697], ["N", "2i", 0.4037, 0.0295, 0.255], ["N", "2i", 0.4742, 0.9166, 0.8069], ["N", "2i", 0.504, 0.9349, 0.6635], ["Cl", "2i", 0.0876, 0.2572, 0.8368], ["Cl", "2i", 0.2999, 0.3551, 0.6581]], "relaxed_in": "r²SCAN+rVV10", "starting_structure": "a measured one from the Crystallography Open Database"}, "values": {"band_gap_eV": 2.66, "gap_type": "indirect", "valence_top_at": "zone-boundary point k = (0.5, −0.5, 0)", "conduction_bottom_at": "zone-boundary point k = (0, 0, 0.5)", "least_direct_gap_eV": 2.69, "least_direct_gap_at": "Γ", "band_gap_with_spin_orbit_eV": 2.66}, "ground_state": {"method": "r²SCAN+rVV10", "program": "dft", "energy_above_hull_meV_per_atom": 430, "band_gap_eV": 1.92, "magnetic_order": "none"}, "notes_on_the_results": {"notes": ["Spin–orbit coupling doesn't change the gap in r²SCAN on this structure, and so is taken not to change HSE06's.", "The remaining notes are on the crystal's structure and ground state.", "Its volume ends 7% smaller than in the measured structure from which it began. The calculation leaves out thermal and zero-point expansion."]}, "run_times": {"this_property": ["HSE06 single point with band energies (62 atoms, 18 k-points, bands at 7 k-points): 97 s on 32 vCPUs (Intel Xeon).", "r²SCAN single point, 2 runs (62 atoms): 18 s (18 k-points) and 43 s (60 k-points) on 16 vCPUs (Intel Xeon).", "r²SCAN single point with band energies, 2 runs (62 atoms, 18 k-points): 34 s (bands at 58 k-points) and 49 s (bands at 71 k-points) on 16 vCPUs (Intel Xeon).", "r²SCAN+SOC single point with band energies (62 atoms, 18 k-points, with a search for the band edges over many further k-points): 53 s on 16 vCPUs (Intel Xeon).", "Together these used 1.7 vCPU-hours.", "Of these, the runs added for a study of the band edges with spin–orbit coupling (methods run: r²SCAN, r²SCAN+SOC) used 53 vCPU-minutes.", "A calculation may also rest on runs that weren't added for it."]}}